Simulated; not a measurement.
{"reaction": "ZnMe(OEt) → Zn(OEt) + Me", "what": "Loss of Me from ethoxo(methyl)zinc as a radical, in the gas", "ligands": {"Me": "methyl", "OEt": "ethoxo"}, "about": "Each species is calculated as one uncharged molecule in vacuum, in its lowest form found, whatever its form in a real solid, liquid or vapour. Molecules are chosen to fill series, and some have never been made.", "series": ["Loss of X from Zn(OEt)X as a radical, in the gas", "Loss of Me from ZnMeZ as a radical, in the gas"], "method": {"program": "The DFT code, in Gaussian basis sets, with all electrons and scalar relativity (X2C).", "structures": "Shapes, conformers and spins were searched with the learned potential OrbMol-v2. The lowest few of each spin were then relaxed in PBE0-D3(BJ), which also gave the harmonic vibrations. That used x2c-TZVPPall on C and H, and the energies' basis on other atoms.", "energies": "Single points on those structures, each with a search for lower electronic states, in x2c-TZVPPall (quadruple zeta from K on) with added diffuse functions, and with no counterpoise correction. Open shells are unrestricted, and so is a singlet where that lowers it. Each species has the spin that is lowest in ωB97M-V, which is the main method. ωB97M(2) is a double hybrid.", "CCSD(T)": "On restricted Hartree–Fock orbitals, in x2c-TZVPPall, plus MP2's change on going to x2c-QZVPPall with added diffuse functions. Hf to Hg instead have cc-pwCVTZ-PP and cc-pwCVQZ-PP, with core potentials. The valence is correlated, with any shells just under it, and the rest is frozen. It isn't extrapolated to a complete basis.", "thermal_terms": "An ideal gas at 1 bar, of rigid rotors with PBE0-D3(BJ)'s unscaled harmonic vibrations. The entropy of modes under about 100 cm⁻¹ is damped by Grimme's formula. Only one conformer counts, so entropies and free energies of floppy molecules are rough. All the methods share these terms, and the spin–orbit shift.", "charges_and_bond_orders": "Intrinsic charges and spin populations come from the DFT code's own form of intrinsic atomic orbitals, and bond orders are Wiberg–Mayer indices in similar orbitals.", "spin_orbit_coupling": "Only degenerate radicals' first-order lowering is counted, from their PBE0 orbitals, or for a free atom from the DFT code's built-in PBE atom."}, "check_against_measurements": "Bonds like this one missed the check: ωB97M-V puts the first bonds of ZnEt2, CdMe2 and HgMe2 15 to 26% over their measured values, and CCSD(T) is high too. On 36 measured main-group bond enthalpies (nearly all to H, halogens or alkyls, and none of them to Ga or In), ωB97M-V is off by a mean of 10 kJ/mol (3.1%), and passes the marks that were set beforehand.", "check_of_the_search": "Of 139 random reactions that were searched again, with 2.5 times the effort and other random starts, 0 of 263 species and 2 of 32 saddles came out over 4 kJ/mol lower. The largest fall in a barrier was 41 kJ/mol (13%). The reaction enthalpies moved by a mean of 0.1 kJ/mol (0.04%). That leaves out 1 whose repeat hadn't ended.", "products_less_reactants": {"enthalpy_at_298_K_kJ_per_mol": {"ωB97M-V": 319.2, "PBE0-D3(BJ)": 305.4, "r²SCAN-D4": 294.6, "ωB97M(2)": 321.1, "CCSD(T)": 325.5}, "agreement": "The 5 values agree on its sign. They span 31 kJ/mol, or 10% of ωB97M-V's.", "its_parts_kJ_per_mol": {"ωB97M-V electronic energy": 332.6, "spin–orbit shift": 0.0, "PBE0-D3(BJ) zero-point energy": -16.7, "heating to 298 K": 3.4}, "PBE0-D3(BJ)_entropy_at_298_K_J_per_mol_K": 148, "ωB97M-V_Gibbs_energy_at_1_bar_kJ_per_mol": {"298 K": 275, "500 K": 243, "700 K": 211}, "D3(BJ)_dispersion's_part_of_PBE0's_value_kJ_per_mol": 4.4}, "the_broken_bond_in_PBE0-D3(BJ)": {"ligand": "Me", "distances_Å": {"Zn–C": 1.904}, "bond_order": 0.67, "relaxed_force_constant_N_per_m": 246, "ligand's_intrinsic_charge_e": -0.52, "ligand's_Bader_charge_e": -0.34, "electronic_energy_to_part_the_unrelaxed_fragments_kJ_per_mol": 356, "their_relaxation_afterwards_kJ_per_mol": {"the rest": -3, "the ligand": -34}}, "ceilings_on_the_rate": {"method": "A rough ceiling, as no path was searched: the equilibrium constant, times the rate at which the two products would rejoin if every collision of hard spheres 5 Å across did so, and at most kT/h. A barrier to rejoining, a change of spin or the need to line up makes the real rate lower, perhaps by powers of ten. It's the forward rate alone, in the high-pressure limit, so a small molecule at a reactor's pressure can be far slower, and a surface far faster. The rates aren't checked against measurements, and an error of 10 kJ/mol changes one 8-fold at 300 °C. The methods share their entropies, whose error can be tenfold too, and isn't in the spread.", "200 °C": {"log10_of_the_rate_per_s": {"ωB97M-V": -17.3, "PBE0-D3(BJ)": -15.8, "r²SCAN-D4": -14.6, "ωB97M(2)": -17.5, "CCSD(T)": -18.0}, "spread_across_methods_in_powers_of_ten": 3.4, "in_ωB97M-V": {"set_by": "the products' parting", "ΔH_kJ_per_mol": 319, "log10_of_the_prefactor_of_exp(−ΔH/RT)_per_s": 17.9}}, "300 °C": {"log10_of_the_rate_per_s": {"ωB97M-V": -11.1, "PBE0-D3(BJ)": -9.8, "r²SCAN-D4": -8.9, "ωB97M(2)": -11.3, "CCSD(T)": -11.7}, "spread_across_methods_in_powers_of_ten": 2.8, "in_ωB97M-V": {"set_by": "the products' parting", "ΔH_kJ_per_mol": 319, "log10_of_the_prefactor_of_exp(−ΔH/RT)_per_s": 17.9}}, "400 °C": {"log10_of_the_rate_per_s": {"ωB97M-V": -6.8, "PBE0-D3(BJ)": -5.7, "r²SCAN-D4": -4.8, "ωB97M(2)": -6.9, "CCSD(T)": -7.3}, "spread_across_methods_in_powers_of_ten": 2.4, "in_ωB97M-V": {"set_by": "the products' parting", "ΔH_kJ_per_mol": 318, "log10_of_the_prefactor_of_exp(−ΔH/RT)_per_s": 17.9}}}, "species": [{"species": "ZnMe(OEt)", "name": "ethoxo(methyl)zinc", "formula": "C3H8OZn", "spin": "singlet", "starts_relaxed": {"by the learned potential": 32, "by DFT, until clearly higher": 2}, "in_PBE0-D3(BJ)": {"bonds_to_the_centre": [{"ligand": "Me", "count": 1, "distances_Å": {"Zn–C": 1.904}, "bond_order": 0.67, "relaxed_force_constant_N_per_m": 246, "ligand's_intrinsic_charge_e": -0.52}, {"ligand": "OEt", "count": 1, "distances_Å": {"Zn–O": 1.768}, "bond_order": 0.4, "relaxed_force_constant_N_per_m": 337, "ligand's_intrinsic_charge_e": -0.76}], "angles_degrees": {"C–Zn–O": [175]}, "centre's_charge_e": {"intrinsic": 1.28, "Bader": 0.99}, "dipole_moment_D": 1.47, "highest_filled_level_eV": -7.06, "orbital_gap_eV": 6.63, "zero_point_energy_kJ_per_mol": 276.1, "entropy_at_298_K_J_per_mol_K": 375, "strongest_harmonic_infrared_bands_[cm⁻¹,km/mol]": [[656, 53], [719, 63], [1181, 202], [2984, 104], [3109, 44]], "atoms_Å": "Zn 0.000 0.000 0.000; C -1.569 -1.077 -0.049; H -1.333 -2.114 0.195; H -2.303 -0.715 0.673; H -2.025 -1.053 -1.041; C 0.490 2.860 0.996; C 1.719 2.214 0.389; O 1.529 0.887 -0.004; H 0.164 2.310 1.884; H 0.685 3.892 1.296; H -0.334 2.876 0.275; H 2.540 2.252 1.118; H 2.044 2.806 -0.478"}}, {"species": "Zn(OEt)", "name": "ethoxozinc", "formula": "C2H5OZn", "spin": "doublet", "⟨S²⟩_in_ωB97M-V": 0.754, "starts_relaxed": {"by the learned potential": 24, "by DFT, until clearly higher": 2}, "in_PBE0-D3(BJ)": {"bonds_to_the_centre": [{"ligand": "OEt", "count": 1, "distances_Å": {"Zn–O": 1.822}, "bond_order": 0.49, "relaxed_force_constant_N_per_m": 233, "ligand's_intrinsic_charge_e": -0.75}], "centre's_charge_e": {"intrinsic": 0.75, "Bader": 0.59}, "centre's_intrinsic_spin_population": 0.74, "dipole_moment_D": 1.4, "highest_filled_level_eV": -6.11, "orbital_gap_eV": 3.06, "zero_point_energy_kJ_per_mol": 181.2, "entropy_at_298_K_J_per_mol_K": 328, "strongest_harmonic_infrared_bands_[cm⁻¹,km/mol]": [[1096, 31], [1139, 86], [1396, 31], [2978, 90], [3097, 50]], "atoms_Å": "Zn 0.000 0.000 0.000; C 1.031 -0.327 -3.110; C 0.623 -1.548 -2.308; O 0.748 -1.379 -0.925; H 0.982 -0.524 -4.184; H 2.050 -0.027 -2.858; H 0.364 0.516 -2.897; H -0.399 -1.843 -2.585; H 1.272 -2.389 -2.585"}}, {"species": "Me", "name": "methyl radical", "formula": "CH3", "smiles": "[CH3]", "spin": "doublet", "⟨S²⟩_in_ωB97M-V": 0.753}], "run_times": ["search over shapes, conformers and spins, with the learned potential OrbMol-v2, 3 runs (4 to 13 atoms): 14 to 37 s each on 4 vCPUs (AMD EPYC, Intel Xeon).", "PBE0-D3(BJ) relaxations and vibrations, in the DFT code, 3 runs (4 to 13 atoms): 14 to 152 s each on 4 vCPUs (AMD EPYC, Intel Xeon).", "single points in four functionals, with PBE0's charges and bond orders, in the DFT code, 3 runs (4 to 13 atoms): 15 to 108 s each on 4 vCPUs (AMD EPYC).", "CCSD(T) in a triple-zeta basis, and MP2 in a quadruple-zeta one, in the DFT code (13 atoms): 74 s on 16 vCPUs (AMD EPYC).", "CCSD(T) in a triple-zeta basis, and MP2 in a quadruple-zeta one, in the DFT code (9 atoms): 187 s on 8 vCPUs (AMD EPYC).", "CCSD(T) in a triple-zeta basis, and MP2 in a quadruple-zeta one, in the DFT code (4 atoms): 4 s on 4 vCPUs (AMD EPYC).", "PBE0-D3(BJ) single points of the two unrelaxed fragments, in the DFT code (9 atoms): 6 s on 4 vCPUs (AMD EPYC)."]}